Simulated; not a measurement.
{"formula": "Rb2SnSbH", "space_group": "P2_1/m", "property": "phonon spectrum", "method": {"name": "harmonic phonons by finite displacements in r²SCAN+rVV10", "program": "The DFT code for the forces and phonopy 4.13 for the interpolation, with our own scripts for the force constants and sums", "known_error": "In our tests of r²SCAN on insulators without moments, the highest optical frequency at Γ, without any longitudinal shift, was typically 1.3% from the measured one (91 crystals) and the entropy at 298 K 1.2% (62), with nine in ten within about 6 and 4%, but one soft polar mode was 30% too low."}, "notes": ["The force constants are from frozen waves at 8 distinct wavevectors, on a superlattice that is at least 8 Å across.", "The LO–TO splitting is from Born charges and ε∞ found by perturbation theory with r²SCAN.", "The optical frequencies at Γ are without the shift of the longitudinal modes.", "On a superlattice under 10 Å across the displacements may be off by 5% or more, since it has few of the long waves on which they rest.", "The sums over the modes are given whether or not the crystal survives to each temperature, and leave out anharmonicity and thermal expansion.", "An instability between the calculated wavevectors could be missed, as could a weak one to a uniform strain.", "The Debye temperature is that of a Debye spectrum with the same mean frequency, and can lie far from the usual one, which rests on the sound waves.", "The dispersion's lines are in the reciprocal axes of the conventional cell, and run from Γ up to the wave that doubles the primitive cell. A point with * is interpolated, which is least sure for the lowest branches, and can make a real mode imaginary. At ζ = 0 the longitudinal modes have their shift for that direction. On a superlattice under 10 Å across, a low mode with * can be off by half or more, as one was in our test of HfVGe.", "Wavevectors q are in the reciprocal axes of the conventional cell.", "The values leave out spin–orbit coupling.", "The remaining notes are on the crystal's structure and ground state.", "Without spin–orbit coupling, a narrow gap in r²SCAN+rVV10 of a compound of Sb, Te, Hg or Tl can be too wide as well as too narrow."], "values": {"has_imaginary_modes": false, "highest_frequency_cm-1": 1480, "optical_frequencies_at_gamma_cm-1": [29, 39, 46, 52, 58, 58, 59, 65, 67, 71, 72, 73, 74, 88, 89, 93, 96, 150, 151, 166, 166, 493, 494, 646, 647, 1426, 1436], "highest_longitudinal_frequency_at_gamma_cm-1": 1479, "frequencies_at_zone_boundary_cm-1": {"q = (1/2, 0, 1/2)": [14, 24, 31, 37, 47, 47, 55, 56, 58, 61, 64, 64, 72, 75, 75, 78, 84, 89, 91, 98, 150, 150, 166, 166, 504, 510, 648, 648, 1442, 1449], "q = (0, 0, 1/2)": [18, 20, 28, 30, 37, 42, 50, 51, 57, 57, 64, 67, 69, 71, 77, 80, 88, 88, 100, 103, 150, 150, 166, 166, 492, 501, 646, 647, 1430, 1446], "q = (1/2, 0, 0)": [30, 30, 34, 37, 45, 45, 56, 57, 57, 58, 63, 63, 67, 70, 72, 80, 87, 88, 96, 99, 150, 150, 166, 166, 500, 514, 648, 648, 1430, 1470], "q = (0, 1/2, 0)": [32, 32, 51, 51, 53, 53, 61, 61, 67, 67, 68, 68, 80, 80, 80, 80, 82, 82, 98, 98, 146, 146, 154, 154, 496, 496, 663, 663, 1417, 1417], "q = (0, 1/2, 1/2)": [42, 42, 46, 46, 55, 55, 56, 56, 63, 63, 69, 69, 77, 77, 82, 82, 87, 87, 96, 96, 146, 146, 153, 153, 496, 496, 663, 663, 1418, 1418], "q = (1/2, 1/2, 0)": [42, 42, 47, 47, 54, 54, 57, 57, 66, 66, 68, 68, 78, 78, 80, 80, 89, 89, 97, 97, 146, 146, 152, 152, 487, 487, 652, 652, 1418, 1418], "q = (1/2, 1/2, 1/2)": [42, 42, 50, 50, 51, 51, 57, 57, 67, 67, 69, 69, 73, 73, 80, 80, 90, 90, 99, 99, 146, 146, 152, 152, 487, 487, 652, 652, 1418, 1418]}, "dispersion_cm-1": {"(ζ, 0, 0)": {"ζ = 0": [0, 0, 0, 29, 39, 46, 54, 58, 58, 59, 65, 68, 71, 72, 73, 80, 88, 89, 93, 107, 150, 151, 166, 166, 493, 499, 647, 647, 1426, 1472], "ζ = 1/4*": [16, 19, 31, 38, 41, 41, 52, 57, 57, 64, 64, 64, 67, 72, 75, 81, 86, 90, 94, 103, 150, 151, 166, 166, 497, 506, 647, 647, 1427, 1472], "ζ = 1/2": [30, 30, 34, 37, 45, 45, 56, 57, 57, 58, 63, 63, 67, 70, 72, 80, 87, 88, 96, 99, 150, 150, 166, 166, 500, 514, 648, 648, 1430, 1470]}, "(0, ζ, 0)": {"ζ = 0": [0, 0, 0, 29, 39, 46, 52, 58, 58, 59, 65, 67, 71, 73, 74, 76, 88, 89, 93, 96, 151, 155, 166, 166, 493, 494, 647, 656, 1426, 1436], "ζ = 1/4*": [25, 33, 36, 43, 43, 50, 53, 54, 59, 63, 67, 69, 74, 77, 81, 81, 87, 88, 91, 94, 151, 153, 158, 159, 493, 495, 656, 660, 1418, 1427], "ζ = 1/2": [32, 32, 51, 51, 53, 53, 61, 61, 67, 67, 68, 68, 80, 80, 80, 80, 82, 82, 98, 98, 146, 146, 154, 154, 496, 496, 663, 663, 1417, 1417]}, "(0, 0, ζ)": {"ζ = 0": [0, 0, 0, 29, 39, 46, 53, 58, 58, 59, 65, 71, 71, 72, 73, 75, 88, 89, 93, 107, 150, 151, 166, 167, 493, 498, 647, 647, 1426, 1449], "ζ = 1/4*": [10, 15, 20, 26, 41, 43, 53, 56, 57, 59, 63, 65, 70, 72, 76, 78, 87, 90, 96, 106, 150, 151, 166, 166, 492, 499, 647, 647, 1428, 1447], "ζ = 1/2": [18, 20, 28, 30, 37, 42, 50, 51, 57, 57, 64, 67, 69, 71, 77, 80, 88, 88, 100, 103, 150, 150, 166, 166, 492, 501, 646, 647, 1430, 1446]}}, "density_of_states": {"bin_width_cm-1": 100, "percent_of_modes": [66, 14, 0, 0, 5, 1, 7, 0, 0, 0, 0, 0, 0, 0, 7]}, "mean_frequency_cm-1": 235, "mean_frequency_by_element_cm-1": {"Rb": 68, "Sn": 97, "Sb": 90, "H": 853}, "debye_temperature_of_the_mean_frequency_K": 451, "widest_gap_cm-1": 753, "branch_groups": [{"branches": 20, "range_cm-1": [0, 112], "kinetic_energy_percent": {"Rb": 60, "Sb": 20, "Sn": 20}}, {"branches": 4, "range_cm-1": [146, 167], "kinetic_energy_percent": {"Sb": 49, "Sn": 49}}, {"branches": 2, "range_cm-1": [486, 514], "kinetic_energy_percent": {"H": 99}}, {"branches": 2, "range_cm-1": [647, 663], "kinetic_energy_percent": {"H": 100}}, {"branches": 2, "range_cm-1": [1416, 1480], "kinetic_energy_percent": {"H": 99}}], "zero_point_energy_meV_per_atom": 43.7, "vibrational_free_energy_meV_per_atom": {"50 K": 42, "100 K": 33, "200 K": 4, "298 K": -35, "600 K": -196, "1000 K": -465}, "vibrational_entropy_J_per_K_mol_atoms": {"50 K": 10.1, "100 K": 21.0, "200 K": 34.2, "298 K": 42.6, "600 K": 58.4, "1000 K": 70.6}, "isochoric_heat_capacity_J_per_K_mol_atoms": {"50 K": 13.3, "100 K": 17.7, "200 K": 20.3, "298 K": 21.6, "600 K": 23.4, "1000 K": 24.3}, "isochoric_specific_heat_at_298_K_J_per_g_K": 0.261, "mean_on_site_force_constant_N_per_m": {"Rb": 26, "Sn": 118, "Sb": 77, "H": 53}, "rms_displacement_along_one_axis_at_298_K_Å": {"Rb": 0.173, "Sn": 0.151, "Sb": 0.154, "H": 0.229}, "rms_displacement_along_one_axis_at_0_K_Å": {"Rb": 0.057, "Sn": 0.047, "Sb": 0.047, "H": 0.161}, "rms_displacement_by_axis_at_298_K_Å": {"Rb": {"a": 0.173, "b": 0.169, "c": 0.182}, "Sn": {"a": 0.153, "b": 0.151, "c": 0.152}, "Sb": {"a": 0.153, "b": 0.138, "c": 0.171}, "H": {"a": 0.207, "b": 0.209, "c": 0.279}}}, "structure": {"cell": {"a": 7.091, "b": 4.464, "c": 11.079, "beta": 101.72}, "sites": [["Rb", "2e", 0.2029, 0.25, 0.4124], ["Rb", "2e", 0.7089, 0.25, 0.934], ["Sn", "2e", 0.6682, 0.25, 0.3122], ["Sb", "2e", 0.1593, 0.25, 0.7937], ["H", "2e", 0.4315, 0.25, 0.2075]], "relaxed_in": "r²SCAN+rVV10", "starting_structure": "a calculated one from the Alexandria database"}, "ground_state": {"method": "r²SCAN+rVV10", "program": "dft", "energy_above_hull_meV_per_atom": 0, "magnetic_order": "none"}, "notes_on_the_results": {"notes": ["The zone's boundary is listed only where a wave doubles the cell. The softest mode there has 37% of its kinetic energy on Rb, 32% on Sn and 31% on Sb, and moves the atoms mostly along b."]}, "run_times": {"this_property": ["r²SCAN+rVV10 single point, 83 runs: from 15 s (10 atoms, 192 k-points) to 87 s (20 atoms, 96 k-points) on 16 vCPUs (Intel Xeon), summing to 64 min.", "r²SCAN DFPT permittivity and Born charges with their ground state (10 atoms, 120 k-points, further k-points of its own for the field's response): 2.1 min on 16 vCPUs (Intel Xeon).", "phonopy, phonon spectrum and thermal properties from given force constants (10 atoms): 2 s on 4 vCPUs (AMD EPYC).", "phonopy, phonon density of states from given force constants (10 atoms): 2 s on 4 vCPUs (AMD EPYC).", "phonopy, phonon dispersion from given force constants (10 atoms): 2 s on 4 vCPUs (AMD EPYC).", "Together these used 18 vCPU-hours."]}}